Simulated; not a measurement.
{"formula": "Ti8CoGa2", "space_group": "Immm", "property": "Bader charges", "method": {"name": "r²SCAN, with Bader's analysis of the density", "program": "our DFT code", "known_error": "In our tests on over 100 crystals, our DFT code's and VASP's mean charges of an element differed by 0.01 e in the median, and by about 0.3 e at most, in perchlorates, where our DFT code's match a calculation with all the electrons."}, "notes": ["Sites are numbered by element in the order of the structure's list, and are given only where an element's atoms differ by 0.05 e or more.", "A Bader charge is not an oxidation state: in a salt it's usually smaller, and in an alloy it also counts how the atoms share the space.", "Our own script averages the atoms' charges, and gives any maximum of the density on a bond between two like atoms of a non-metal or metalloid to those atoms.", "Electrons between the atoms, as in an electride, count as an atom's unless the density has a maximum there.", "The remaining notes are on the crystal's structure and ground state.", "r²SCAN puts the magnetic metals Cr, Fe and Co too low in energy beside many of their compounds, so one that has been made can seem unstable, most of all where that element is among its competing phases.", "r²SCAN can give a metal moments that are too large, or that the real one lacks, and can choose the wrong order."], "structure": {"cell": {"a": 4.525, "b": 6.031, "c": 13.023}, "sites": [["Ti", "4g", 0, 0.2667, 0], ["Ti", "4i", 0, 0, 0.178], ["Ti", "8l", 0, 0.2338, 0.3681], ["Co", "2b", 0, 0.5, 0.5], ["Ga", "4j", 0.5, 0, 0.3123]], "relaxed_in": "r²SCAN", "starting_structure": "a calculated one from the Alexandria database"}, "values": {"mean_charges_e": {"Ti": 0.75, "Co": -2.36, "Ga": -1.8}, "charges_of_unlike_sites_e": {"Ti1": 0.69, "Ti2": 0.68, "Ti3": 0.8}, "mean_basin_volumes_Å3": {"Ti": 13.5, "Co": 22.1, "Ga": 23.7}}, "ground_state": {"method": "r²SCAN", "program": "our DFT code", "energy_above_hull_meV_per_atom": 79, "magnetic_order": "antiferromagnetic"}, "run_times": {"this_property": ["Our DFT code, r²SCAN single point with Bader charges (22 atoms, 252 k-points, spin-polarised): 2.6 min on 16 vCPUs (Intel Xeon)."]}}